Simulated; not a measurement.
{"film": "organosilicate glass (SiCOH) with one methyl group to three Si", "gas": "CH₄", "method": "Plane-wave PAW DFT in VASP 6.6.1, at Γ, in fixed periodic cells with one neutral molecule or atom of the gas. The learned potential PET-MAD-S 1.6, with D3, proposed the sites and paths, and chose the optimiser's steps. Any structure here was then relaxed on r²SCAN+rVV10's own forces, with a cutoff of 400 eV and VASP's standard PAW datasets for most non-metals. Those settings also gave the vibrations, and leave multiple bonds such as N₂'s about 1% too long. Energies are single points at those structures, with more accurate datasets and a cutoff of 600 eV, in r²SCAN+rVV10, rev-vdW-DF2, PBE0-D3(BJ) and r²SCAN. The last lacks long-range dispersion, and any of them may prefer another site or path than the first's. Spin is assumed to be absent. Energies have no zero-point or thermal term, unless they say so.", "cells": "The film is modelled by 5 periodic cells, with no surface, which were chosen from 12 for a low energy and a wide gap. Each was built from chosen groups, with no dangling bond, by Wooten, Winer and Weaire's bond switching on our own rough springs, at a chosen 1.72 g/cm³, so its chemistry is assumed, and a deposited film has more defects. The learned potential PET-MAD-S 1.6 then relaxed each, with or without a brief anneal, and kept whichever of 60 or more local disturbances lowered it, and r²SCAN+rVV10 relaxed it to zero stress. This case tried 5 of them, with their atoms relaxed again in VASP.", "check_against_measurements": "This case has no verdict of its own. r²SCAN+rVV10's medians, with zero-point energy, were compared with measurements by marks that were set beforehand. Plain, melt-quenched amorphous SiO₂ passes, against silica glass. For He, Ne, H₂, O₂, Ar and N₂ the barriers to diffusion are off by 0.11 eV (14%) on average, and the permeabilities, at 200 to 1,000 °C, by a factor of 5. With Kr too, the permeabilities' activation energies are off by 0.16 eV (19%). Ar's barriers are too high, and O₂'s and N₂'s too low. SiO₂ of ordinary density that was built by bond switching is too open: its permeabilities are about 30 times too high, and their activation energies just miss their mark of 25%. A looser set of four barriers to diffusion, whose real films may differ from these cells, is off by 44%, and misses its mark of 35%. He's in amorphous ZrSiO₄ is within 1%, and water's is too low by under 10% in SiO₂ and by about a quarter in porous SiCOH, but H₂'s in hydrogenated carbon is six times too high. Against membranes that probably have pores or defects, with no mark, the activation energies of He and H₂ in SiC:H are six to eight times too high, and in the most methylated SiCOH, He's is about 20% too high and CO₂'s a third of the measured one. So a deposited film may pass a gas far more easily than these cells do.", "known_errors": "These are of the barrier to permeation in r²SCAN+rVV10, with percentages of the values' mean size. A case's cells scatter by 0.42 eV (37%) on average, as a standard deviation, so a median of five is itself rough. In cells of 22 films, nearly all of light elements, eight k-points or single points in a second code (our DFT code) each moved it by under 0.01 eV (under 1%) on average. Relaxing at the final settings moved it by 0.02 eV (1%), mostly through one cell that fell by a fifth. In the learned potential, eight copies of the cell with one molecule lowered it by 0.04 eV (3%) on average, and by up to 0.12 eV, in the 20 that converged. A harder search from another seed gave the same value, to 0.03 eV, in 24 of 28 cells, a lower one in two, a higher one in one, and no path in one. ", "film_alone": {"atoms_in_a_cell": {"Si": 30, "C": 10, "O": 55, "H": 30}, "density_g_per_cm3": 1.81, "median_gap_at_Γ_eV": {"r²SCAN+rVV10": 6.2, "rev-vdW-DF2": 5.37, "PBE0-D3(BJ)": 8.0, "r²SCAN": 6.34}}, "definitions": "A cell's path is the lowest that was found on which the gas can go on without end, in any one direction, through the periodic film. A window is a narrow place between two voids, and a top is a maximum of the energy along a path. The barrier to permeation is the highest top's energy minus the free gas's, and is negative where the whole path lies below that. The barrier to diffusion is that top's energy minus the cell's lowest site's, for a gas that has come to equilibrium among the sites. The gas has to stay whole, with no new covalent bond, though it may bind to a metal's ion, and H₂O, NH₃, HF and H₂ to any cation. Nothing here includes pinholes, cracks, grain boundaries, pores wider than a cell or transport after a reaction, any of which can carry far more in a real film. The potential searched the windows, dropping any hop in which the gas reacts, and it alone shows that a path joins up. DFT converged those of its tops that could be the highest, and their rivals, and then relaxed to both sides of the highest. A ring is a loop of the film's bonds at that top. The gas is followed in straight lines from the top to the minima on both sides, and may cross the smallest ring well before or after the top, which counts only if that ring is still whole. A larger ring is also named if one was found around the gas at the top. A top's lowest vibration is taken for the one along the path, and is left out. The gas's vibrations are harmonic, with the film held. One whose force constant is negative or under 0.05 eV/Å² is listed as soft, and is raised to that wherever it's used. The film's strain energy is that of its atoms as they stand, with the gas taken away, minus the relaxed film's. Two of the film's atoms count as bonded up to 0.33 Å beyond their covalent radii's sum, but not a metal to a metal, Si or Ge, nor two cations that only share an edge. A bond is listed as broken or made only if their distance also changes by more than 0.5 Å.", "cells_with_a_value": 5, "doubts": ["Some of these results are doubtful; see the notes after them."], "median_barrier_to_permeation_eV": {"r²SCAN+rVV10": 0.51, "rev-vdW-DF2": 0.64, "PBE0-D3(BJ)": 0.57, "r²SCAN": 0.78}, "methods_with_dispersion_agree_on_that": {"on_the_sign": true, "spread_eV": 0.13, "as_a_percent_of_r²SCAN+rVV10's": 25}, "median_barrier_to_diffusion_eV": {"r²SCAN+rVV10": 0.83, "rev-vdW-DF2": 0.95, "PBE0-D3(BJ)": 0.92, "r²SCAN": 0.9}, "r²SCAN+rVV10's_medians_with_the_gas's_zero-point_energy_eV": {"permeation": 0.61, "diffusion": 0.9}, "rough_permeability": {"about": "By transition-state theory at each cell's highest top alone: (kT/h) × (q_top/q_gas) × exp(−E/kT) × L²/(3V) ÷ RT. E is the barrier to permeation with no zero-point energy, L the path's repeat and V the cell's volume. q_top is the partition function of the gas's vibrations there, less the lowest, and q_gas the free ideal gas's in a unit volume, both from the bottoms of their wells. Every method takes r²SCAN+rVV10's vibrations. For a dilute gas, the flux through a film is this times the difference in pressure, divided by the thickness. It leaves out other paths and tops, tunnelling, the film's own motion and any change in the film on heating. It's therefore uncertain by a power of ten at best, and by many where the barrier is high, the film is cold or the cells differ.", "median_log10_of_mol_per_m_s_Pa": {"25 °C": {"r²SCAN+rVV10": -24.7, "rev-vdW-DF2": -27.0, "PBE0-D3(BJ)": -25.6, "r²SCAN": -29.2}, "200 °C": {"r²SCAN+rVV10": -20.9, "rev-vdW-DF2": -22.4, "PBE0-D3(BJ)": -21.5, "r²SCAN": -23.8}, "400 °C": {"r²SCAN+rVV10": -18.9, "rev-vdW-DF2": -19.9, "PBE0-D3(BJ)": -19.3, "r²SCAN": -20.9}}, "r²SCAN+rVV10's_in_each_cell": {"25 °C": [-23.7, -16.4, -27.2, -24.7, -27.3], "200 °C": [-20.3, -15.5, -22.5, -20.9, -22.6], "400 °C": [-18.4, -15.0, -20.1, -18.9, -20.2]}}, "by_cell": {"cell 1": {"search": "The potential tried 74 windows and relaxed 57 hops among 57 sites, in 36,924 force calls. The path repeats after 12.1 Å. DFT was run at 2 of its 9 tops, and at 11 of rival paths.", "highest_top": {"energy_above_the_free_gas_eV": {"r²SCAN+rVV10": 0.48, "rev-vdW-DF2": 0.47, "PBE0-D3(BJ)": 0.49, "r²SCAN": 0.7}, "r²SCAN+rVV10": {"it_is": "a converged saddle", "zero-point_energy_above_the_free_gas's_eV": 0.07, "gas's_wavenumbers_per_cm": [130, 180, 220, 260, 300, 1310, 1320, 1330, 1540, 1550, 3030, 3140, 3170, 3180], "gas's_bonds_Å": [1.087, 1.088, 1.089, 1.09], "nearest_contacts_Å": "H···H 2.01, H···H 2.26, H···H 2.31, H···H 2.35, H···O 2.45, H···O 2.49", "gas's_Bader_charge": 0.0, "from_its_centre_to_the_untouched_film's_nearest_atom_Å": 1.27, "film's_largest_move_Å": "H 2.36", "film's_strain_energy_eV": 0.54, "film's_bonds_changed": "none", "gas's_atoms_from_its_centre_Å": "C 0.00 0.00 0.00; H -0.42 0.45 -0.90; H -0.69 0.14 0.83; H 0.96 0.47 0.24; H 0.16 -1.06 -0.20", "film's_atoms_within_4_Å_of_that_centre": "H -0.84 -2.08 1.21; H -0.54 2.70 -0.91; O 1.95 0.78 -2.02; H 0.84 2.81 0.21; H 1.32 -2.51 1.17; H -2.48 -1.86 0.60; C 0.49 3.05 -0.80; C -1.89 -2.11 1.48; O 0.39 -0.90 -3.37; O -2.29 0.52 2.65; Si 1.61 2.38 -2.11; H 0.50 -3.30 -1.38; Si 1.92 -0.41 -3.12; O 1.32 -0.68 3.51; Si -2.25 -1.08 2.93; H -1.63 3.26 1.27; O 2.61 1.44 2.56"}}, "barrier_to_diffusion_eV": {"r²SCAN+rVV10": 0.74, "rev-vdW-DF2": 0.72, "PBE0-D3(BJ)": 0.77, "r²SCAN": 0.74}, "the_step_across_that_top_in_r²SCAN+rVV10": {"gas's_move_Å": 3.0, "film's_largest_move_Å": 1.6, "top_above_the_minima_on_its_two_sides,_at_the_relaxations'_settings_eV": [0.49, 0.21]}}, "cell 2": {"search": "The potential tried 72 windows and relaxed 41 hops among 42 sites, in 23,241 force calls. The path repeats after 12.1 Å. DFT was run at 3 of its 8 tops, and at 4 of rival paths.", "highest_top": {"energy_above_the_free_gas_eV": {"r²SCAN+rVV10": 0.07, "rev-vdW-DF2": 0.11, "PBE0-D3(BJ)": 0.06, "r²SCAN": 0.26}, "r²SCAN+rVV10": {"it_is": "a converged saddle", "zero-point_energy_above_the_free_gas's_eV": 0.06, "gas's_wavenumbers_per_cm": [100, 130, 190, 220, 280, 1310, 1320, 1330, 1550, 1550, 3020, 3130, 3150, 3160], "gas's_bonds_Å": [1.088, 1.089, 1.091, 1.092], "nearest_contacts_Å": "H···H 2.02, H···H 2.36, H···H 2.38, H···H 2.39, H···H 2.40, H···H 2.44", "gas's_Bader_charge": 0.0, "from_its_centre_to_the_untouched_film's_nearest_atom_Å": 1.74, "film's_largest_move_Å": "H 1.14", "film's_strain_energy_eV": 0.16, "film's_bonds_changed": "none", "gas's_atoms_from_its_centre_Å": "C 0.00 0.00 0.00; H 0.66 -0.83 0.25; H -0.21 -0.01 -1.07; H 0.49 0.94 0.27; H -0.94 -0.09 0.55", "film's_atoms_within_4_Å_of_that_centre": "H -1.09 -1.96 1.29; H 1.98 0.99 -1.65; H -1.15 2.56 -0.27; H 0.59 2.02 -2.01; H -1.02 -0.02 2.94; H -1.79 1.41 2.21; C 1.50 1.59 -2.43; H 0.73 -1.84 -2.66; C -0.69 -2.77 1.89; H -2.84 2.06 -0.14; C -2.16 2.74 -0.65; H -0.04 -2.36 2.67; H 1.22 0.91 -3.24; C -1.70 0.82 3.13; H 3.24 0.99 1.37; H -2.17 2.50 -1.71"}}, "barrier_to_diffusion_eV": {"r²SCAN+rVV10": 0.35, "rev-vdW-DF2": 0.38, "PBE0-D3(BJ)": 0.35, "r²SCAN": 0.33}, "the_step_across_that_top_in_r²SCAN+rVV10": {"gas's_move_Å": 5.6, "film's_largest_move_Å": 0.2, "smallest_ring_found_that_the_gas_passes_through": "our search found none, but can miss a large one", "top_above_the_minima_on_its_two_sides,_at_the_relaxations'_settings_eV": [0.33, 0.37]}}, "cell 3": {"search": "The potential tried 74 windows and relaxed 66 hops among 68 sites, in 43,951 force calls. The path repeats after 11.7 Å. DFT was run at 3 of its 7 tops, and at 5 of rival paths.", "highest_top": {"energy_above_the_free_gas_eV": {"r²SCAN+rVV10": 0.66, "rev-vdW-DF2": 0.64, "PBE0-D3(BJ)": 0.67, "r²SCAN": 0.88}, "r²SCAN+rVV10": {"it_is": "a converged saddle", "zero-point_energy_above_the_free_gas's_eV": 0.08, "gas's_wavenumbers_per_cm": [150, 190, 250, 290, 370, 1320, 1330, 1340, 1550, 1560, 3030, 3140, 3160, 3190], "gas's_bonds_Å": [1.086, 1.088, 1.09, 1.092], "nearest_contacts_Å": "H···H 2.15, H···H 2.15, H···H 2.27, H···H 2.31, H···O 2.36, H···H 2.39", "gas's_Bader_charge": 0.0, "from_its_centre_to_the_untouched_film's_nearest_atom_Å": 1.16, "film's_largest_move_Å": "H 1.74", "film's_strain_energy_eV": 0.68, "film's_bonds_changed": "none", "gas's_atoms_from_its_centre_Å": "C 0.00 0.00 0.00; H -0.63 0.88 0.15; H 1.00 0.30 -0.31; H -0.43 -0.62 -0.78; H 0.07 -0.56 0.93", "film's_atoms_within_4_Å_of_that_centre": "H 0.12 1.56 -2.03; H -0.77 -2.45 0.33; H 1.25 1.92 1.43; H 1.02 2.41 -0.74; C 0.52 2.52 -1.71; C -1.47 -2.57 1.15; O 1.74 -0.89 2.56; H -1.35 -1.05 -2.82; Si -2.87 -1.35 1.19; H -0.90 -2.53 2.08; O -2.67 -0.01 2.11; O 3.36 -0.36 0.59; O -3.35 -0.78 -0.24; C 2.22 1.88 1.93; Si 2.87 0.17 2.04; O 2.49 -2.57 -0.76; H -1.84 -2.54 -2.00; C -2.19 -1.72 -2.64; H -0.73 2.97 2.46; H 1.28 2.82 -2.44"}}, "barrier_to_diffusion_eV": {"r²SCAN+rVV10": 0.95, "rev-vdW-DF2": 0.95, "PBE0-D3(BJ)": 0.99, "r²SCAN": 0.99}, "the_step_across_that_top_in_r²SCAN+rVV10": {"gas's_move_Å": 6.1, "film's_largest_move_Å": 2.1, "smallest_ring_found_that_the_gas_passes_through": "our search found none, but can miss a large one", "top_above_the_minima_on_its_two_sides,_at_the_relaxations'_settings_eV": [0.27, 0.94]}}, "cell 4": {"search": "The potential tried 74 windows and relaxed 80 hops among 62 sites, in 50,767 force calls. The path repeats after 16.9 Å. DFT was run at 2 of its 5 tops, and at 4 of rival paths.", "highest_top": {"energy_above_the_free_gas_eV": {"r²SCAN+rVV10": 0.51, "rev-vdW-DF2": 0.65, "PBE0-D3(BJ)": 0.57, "r²SCAN": 0.78}, "r²SCAN+rVV10": {"it_is": "a converged saddle", "zero-point_energy_above_the_free_gas's_eV": 0.09, "gas's_wavenumbers_per_cm": [150, 200, 260, 310, 410, 1320, 1330, 1340, 1550, 1560, 3030, 3140, 3190, 3200], "gas's_bonds_Å": [1.085, 1.085, 1.089, 1.092], "nearest_contacts_Å": "H···H 1.99, H···H 2.24, H···H 2.31, H···H 2.37, H···H 2.39, H···O 2.40", "gas's_Bader_charge": 0.0, "from_its_centre_to_the_untouched_film's_nearest_atom_Å": 1.69, "film's_largest_move_Å": "H 1.63", "film's_strain_energy_eV": 0.51, "film's_bonds_changed": "none", "gas's_atoms_from_its_centre_Å": "C 0.00 0.00 0.00; H -0.87 0.21 0.62; H 0.30 0.90 -0.53; H -0.26 -0.77 -0.71; H 0.83 -0.35 0.63", "film's_atoms_within_4_Å_of_that_centre": "H 0.00 -0.29 -2.63; H 1.66 0.08 -2.10; H -1.39 2.44 -0.16; H 1.75 -1.98 -1.15; O -0.65 -2.83 0.93; O 0.01 1.21 2.82; C 0.98 0.05 -2.95; O -1.46 -0.95 2.63; C -1.58 2.68 0.89; Si -0.09 2.60 1.97; H -2.33 1.97 1.25; O 1.34 2.81 1.23; Si -1.89 -2.22 1.74; C 1.24 -2.93 -1.29; H 0.44 -2.80 -2.02; O -3.02 -1.76 0.69; Si -0.49 -0.11 3.58; Si 0.61 -3.63 0.30; H 2.35 2.43 -1.58; H 1.35 -0.70 -3.66; O -3.90 0.29 -0.69"}}, "barrier_to_diffusion_eV": {"r²SCAN+rVV10": 0.83, "rev-vdW-DF2": 1.0, "PBE0-D3(BJ)": 0.92, "r²SCAN": 0.9}, "the_step_across_that_top_in_r²SCAN+rVV10": {"gas's_move_Å": 2.7, "film's_largest_move_Å": 2.0, "smallest_ring_found_that_the_gas_passes_through": "Si₁₃O₁₃", "top_above_the_minima_on_its_two_sides,_at_the_relaxations'_settings_eV": [0.46, 0.08]}}, "cell 5": {"search": "The potential tried 73 windows and relaxed 75 hops among 71 sites, in 49,760 force calls. The path repeats after 11.9 Å. DFT was run at 3 of its 11 tops, and at 6 of rival paths.", "highest_top": {"energy_above_the_free_gas_eV": {"r²SCAN+rVV10": 0.65, "rev-vdW-DF2": 0.8, "PBE0-D3(BJ)": 0.71, "r²SCAN": 0.92}, "r²SCAN+rVV10": {"zero-point_energy_above_the_free_gas's_eV": 0.09, "gas's_wavenumbers_per_cm": [190, 220, 250, 280, 360, 1320, 1320, 1340, 1550, 1550, 3040, 3150, 3170, 3230], "gas's_bonds_Å": [1.082, 1.087, 1.089, 1.09], "nearest_contacts_Å": "H···H 2.12, H···H 2.13, H···H 2.24, H···O 2.45, H···O 2.46, H···O 2.56", "gas's_Bader_charge": 0.01, "from_its_centre_to_the_untouched_film's_nearest_atom_Å": 1.53, "film's_largest_move_Å": "H 2.40", "film's_strain_energy_eV": 0.62, "film's_bonds_changed": "none", "gas's_atoms_from_its_centre_Å": "C 0.00 0.00 0.00; H -0.30 0.15 -1.03; H 0.80 0.68 0.25; H 0.35 -1.02 0.15; H -0.86 0.20 0.64", "film's_atoms_within_4_Å_of_that_centre": "H -1.69 -1.76 0.69; H 0.86 1.47 -2.21; H 2.34 1.09 -1.32; O 1.46 0.40 2.59; O -0.15 -2.11 -2.22; O 0.33 3.09 0.45; C 1.78 1.90 -1.81; C -1.96 -2.59 0.03; O -0.65 1.80 2.63; O -0.83 -0.90 3.02; Si -1.71 -2.24 -1.75; Si 0.01 0.47 3.29; O -2.44 -0.86 -2.17; H -3.28 1.12 1.27; Si 1.44 3.37 -0.75; Si -0.01 3.17 2.02; H -1.42 -3.48 0.36; H 0.93 -3.70 -0.45; Si 0.78 -1.65 -3.45; O 2.27 -1.25 -2.95"}}, "barrier_to_diffusion_eV": {"r²SCAN+rVV10": 0.94, "rev-vdW-DF2": 1.07, "PBE0-D3(BJ)": 1.0, "r²SCAN": 0.99}, "the_step_across_that_top_in_r²SCAN+rVV10": {"gas's_move_Å": 7.4, "film's_largest_move_Å": 2.3, "smallest_ring_found_that_the_gas_passes_through": "Si₁₃O₁₃", "top_above_the_minima_on_its_two_sides,_at_the_relaxations'_settings_eV": [0.97, 0.3]}}}, "notes_on_the_results": {"doubts": ["The search in cell 4 stopped at its limit, so a lower path is more likely to have been missed there.", "The search in cell 5 stopped at its limit, so a lower path is more likely to have been missed there."]}, "run_times": ["r²SCAN+rVV10 relaxation and vibrations of the free gas, in VASP (5 atoms): 632 s on 16 vCPUs (Intel Xeon).", "single points in r²SCAN+rVV10, then rev-vdW-DF2, then r²SCAN, then PBE0-D3(BJ), in VASP, 16 runs (5 to 130 atoms): 166 to 1,964 s each on 16 vCPUs (AMD EPYC, Intel Xeon).", "r²SCAN+rVV10 relaxation of the film alone, in VASP, 10 runs (125 atoms): 247 to 1,297 s each on 16 vCPUs (AMD EPYC, Intel Xeon).", "the search for sites and paths with the learned potential PET-MAD-S 1.6, 5 runs (130 atoms): 4,897 to 10,482 s each on 16 vCPUs (AMD EPYC).", "r²SCAN+rVV10 relaxation of the gas at a site, in VASP, 20 runs (130 atoms): 179 to 1,434 s each on 16 vCPUs (AMD EPYC, Intel Xeon).", "r²SCAN+rVV10 search for the saddle at a top, in VASP, 43 runs (130 atoms): 294 to 1,564 s each on 16 vCPUs (AMD EPYC, Intel Xeon).", "r²SCAN+rVV10 relaxations from both sides of the highest top, in VASP, 5 runs (130 atoms): 1,061 to 2,027 s each on 16 vCPUs (AMD EPYC).", "single points in r²SCAN+rVV10, in VASP, 10 runs (125 atoms): 177 to 539 s each on 16 vCPUs (AMD EPYC, Intel Xeon).", "r²SCAN+rVV10 vibrations of the gas in the held film, in VASP, 10 runs (130 atoms): 1,196 to 2,370 s each on 16 vCPUs (AMD EPYC, Intel Xeon)."]}